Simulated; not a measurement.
{"formula": "Ba3Ni2Sn7", "space_group": "Cmmm", "property": "plasma frequency and Fermi velocity", "method": {"name": "r²SCAN", "program": "The DFT code and BoltzTraP2 26.3.1", "known_error": "In our tests on 28 metals, its plasma frequencies missed the measured ones by 13% in the median and were mostly too high, most of all in the magnets Fe and FeSn, at 1.7 and 2.6 times the measured."}, "notes": ["BoltzTraP2 interpolated the bands from 2035 irreducible k-points. The sums over the Fermi surface are at 300 K, without spin–orbit coupling. The plasma frequency is Drude's, unscreened. All electrons are taken to have one mean free path λ, which isn't calculated. Correlations that make electrons heavier are left out."], "structure": {"cell": {"a": 4.729, "b": 28.673, "c": 4.883}, "sites": [["Ba", "2a", 0, 0, 0], ["Ba", "4j", 0, 0.3164, 0.5], ["Ni", "4i", 0, 0.1278, 0], ["Sn", "2c", 0.5, 0, 0.5], ["Sn", "4i", 0, 0.2185, 0], ["Sn", "4i", 0, 0.4092, 0], ["Sn", "4j", 0, 0.0889, 0.5]], "relaxed_in": "r²SCAN", "starting_structure": "a calculated one from the Alexandria database"}, "values": {"plasma_frequency_eV": 3.69, "rms_fermi_velocity_1e5_m_per_s": 4.88, "resistivity_times_mean_free_path_1e-16_ohm_m2": 18.7, "lowest_plasma_frequency_eV": 2.37, "highest_plasma_frequency_eV": 4.21, "resistivity_times_mean_free_path_along_best_axis_1e-16_ohm_m2": 14.5, "resistivity_times_mean_free_path_along_worst_axis_1e-16_ohm_m2": 41.4}, "ground_state": {"method": "r²SCAN", "program": "dft", "energy_above_hull_meV_per_atom": 108, "magnetic_order": "none"}, "notes_on_the_results": {"notes": ["The plasma frequency is 4.21 eV along a, 4.19 along c and 2.37 along b, with a root mean square of 3.69. On their own k-mesh, these sums have 0.60 states per eV and atom at the Fermi level.", "The resistivity times λ is 14.5 × 10⁻¹⁶ Ω m² along c, 14.9 along a and 41.4 along b, with a harmonic mean of 18.7."]}, "run_times": {"this_property": ["r²SCAN single point with band energies, 10 runs (12 atoms, 160 k-points): from 20 s (bands at 60 k-points) to 85 s (bands at 818 k-points) on 16 vCPUs (Intel Xeon), summing to 8.0 min.", "BoltzTraP2, band interpolation and Boltzmann transport, 5 runs (12 atoms): from 2 s (6 bands, 60 irreducible k-points) to 44 s (7 bands, 2,035 irreducible k-points) on 4 vCPUs (AMD EPYC), summing to 60 s.", "Together these used 2.2 vCPU-hours."]}}